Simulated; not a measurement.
{"what": "Modifying a surface, as before an etch: O replaced by 2 F, on bare anatase TiO₂(101)", "coverage": "6 exchanges in the cell, which is 5.2 per nm², or 1 for each (1×1) cell of the unreconstructed face", "series": "The coverage changes, through 1, 2, 3, 4, 6 and 9 in the cell.", "method": "Plane-wave PAW DFT in our DFT code, with a smooth cutoff centred on 570 eV, a Γ-centred 2×2 mesh, a dipole correction, and Gaussian smearing of 0.02 eV, extrapolated to zero. Slabs and gases were relaxed in r²SCAN+rVV10. RPBE, rev-vdW-DF2 and HSE06 are single points on the r²SCAN+rVV10 structures and lattice, and of those only rev-vdW-DF2 has dispersion. The cell keeps the untreated lattice, so a modified layer can be strained. Energies have no zero-point, thermal or spin–orbit terms, and none is a barrier. Each slab's energy had a search for lower electronic states, spin-polarised ones included (a lighter one in HSE06). Each gas is the lowest of a few shapes, in each functional's own lowest spin, which needn't be the measured ground state.", "starting_surface": "Ti₄₈O₉₆, over 116.0 Å². The slab was cut from the bulk crystal, with 4 corrugated layers, of which the lowest is held. Its back is bare and relaxed.", "search": "Basin hopping with short anneals, on the learned potentials PET-MAD-XS and PET-MAD-S (1.6), which have no spin, tried 20,356 structures, with the added atoms on the surface, in its bonds and beneath it. The lowest structures from other starting surfaces, at a neighbouring coverage (after a further search) and with other added elements were also tried here, first on a learned potential. The surface's own atoms could move, but none was added or lost beyond the exchange, which fixes only the net composition. A structure didn't count if a molecule had come off, if two like added atoms had bonded, if one lay among the held atoms, or if it stood over 6 Å above the starting top. DFT calculated 16 of them and relaxed 6, with PET-MAD-S choosing the optimiser's steps. The lowest in this cell needn't be the real surface's form, nor one that it can reach.", "known_errors": "This surface's values haven't been checked against measurements. On elemental metals, r²SCAN+rVV10 overbound 14 measured adatoms by a mean 12% of their bonds (0.41 eV), and RPBE erred by 5%. Against nine measured enthalpies of reactions among main-group gases, the bare electronic energies were off by a mean 2% (0.16 eV) in r²SCAN+rVV10, 8% in RPBE, 5% in rev-vdW-DF2 and 2% in HSE06. Against four of tungsten's fluorides, which also lack spin–orbit coupling, r²SCAN+rVV10 overbound by a mean 7% (0.9 eV). Removal energies haven't been checked against measurements, and aren't etch rates. They can jump by several eV between coverages, with how well the hole heals. Of about 1,600 whose remaining atoms another calculation also reached, a fifth were over 10% lower with the rest in its lowest known form. RPBE's removal energies can be far below the others'. In one test each on Si, TiN and HfO₂, relaxing the slabs in RPBE at its own volume raised them by 1, 5 and 19% (up to 0.65 eV), which closed under a fifth of that difference. A second search, twice as hard and from another seed, ended over 0.05 eV a cell above or below the first in 3 of 78 plain overlayers, and in 33 of 76 rebuilt layers. Those 33 differed by a median 3% of the mean reaction energy (0.04 eV), and four by over 10%. On the same structures and one k-point, VASP differed from our DFT code by a mean 0.7% in both 173 reaction energies (0.01 eV) and 100 removal energies (0.03 eV).", "lowest_structure_in_r²SCAN+rVV10": "The added atoms lie on the surface, and break none of its back bonds.", "reaction_energies_eV (negative is downhill)": [{"reaction": "O(surface) + 2 HF(g) → 2 F(surface) + H₂O(g)", "mean_from_the_starting_surface": {"r²SCAN+rVV10": -1.53, "RPBE": -1.05, "rev-vdW-DF2": -1.3, "HSE06": -1.3}, "methods_on_its_sign": "they agree", "mean_from_4_to_6_in_the_cell": {"r²SCAN+rVV10": -1.51, "RPBE": -1.04, "rev-vdW-DF2": -1.29, "HSE06": -1.26}}, {"reaction": "O(surface) + F₂(g) → 2 F(surface) + 1/2 O₂(g)", "mean_from_the_starting_surface": {"r²SCAN+rVV10": -4.67, "RPBE": -4.08, "rev-vdW-DF2": -4.3, "HSE06": -4.5}, "methods_on_its_sign": "they agree"}], "taking_off_an_atom": {"about": "The energy to take one atom of the surface into the gas, alone or with ligands from within 5 Å. PET-MAD-S ranked up to 12 unlike atoms that have enough within that reach, mostly with only their own and the nearest others, and DFT relaxed what the easiest of those left behind. That had no further search, so each value is an upper bound on its reaction's energy in this cell. A lone atom was taken from a modified site. Bonds and moves are net changes, since a like atom can drop into the hole. Only these products were tried.", "from_this_surface": [{"leaves_as": "TiF₄(g)", "its_unpaired_electrons_in_r²SCAN+rVV10": 0, "energy_eV": {"r²SCAN+rVV10": 3.57, "RPBE": 1.14, "rev-vdW-DF2": 2.81, "HSE06": 2.64}, "methods_on_the_sign": "they agree", "bonds_cut": {"Ti–O": 4, "Ti–F": 3}, "its_ligands": "It had 2 of its 4 ligands, and took 2 from other atoms.", "atoms_tried": 2, "largest_move_of_the_rest_Å": 0.49}]}, "the_modified_layer": {"about": "All in r²SCAN+rVV10, as means over each group. For the surface's own atoms, two numbers are the values before and after the modification. Bonds are judged by distance. A back bond joins two of the starting surface's atoms, other than H and terminal groups, and counts as broken once it's 25% longer or another atom has gone into it. ICOHP (more negative for a stronger covalent bond, and not a bond energy) and the bond order ICOBI come from our DFT code's own, still provisional projection, and compare only between bonds of the same elements. Bader's charges are left out where their basins are in doubt. Löwdin's depend on the projection, and show only trends.", "added_atoms": [{"atoms": "6 F, bonded to 2 Ti", "height_over_those_Å": 1.12, "Bader_charge_e": -0.7, "Löwdin_charge_e": -0.46, "F–Ti": {"length_Å": 1.98, "ICOHP_eV": -3.29, "ICOBI": 0.4}}, {"atoms": "6 F, bonded to 1 Ti", "height_over_those_Å": 1.7, "Bader_charge_e": -0.57, "Löwdin_charge_e": -0.34, "F–Ti": {"length_Å": 1.746, "ICOHP_eV": -6.53, "ICOBI": 0.99}}], "lowest_and_highest_added_atom_over_the_starting_top_Å": [0.02, 1.11], "mean_distance_to_the_nearest_like_added_atom_Å": {"F": 2.56}, "the_surface's_atoms": [{"atoms": "6 Ti, bonded to 1 F of the added atoms", "rise_Å": -0.21, "Bader_charge_e": [2.34, 2.38], "change_of_Löwdin_charge_e": 0.05, "back_bonds_an_atom": {"before": 6.0, "kept": 5.0, "lost_in_the_exchange": 1.0}, "kept_back_bonds": {"to": "O", "length_Å": [1.999, 1.934], "ICOHP_eV": [-3.76, -4.35], "ICOBI": [0.544, 0.645]}}, {"atoms": "6 Ti, bonded to 2 F of the added atoms", "rise_Å": 0.29, "Bader_charge_e": [2.3, 2.42], "change_of_Löwdin_charge_e": 0.11, "back_bonds_an_atom": {"before": 5.0, "kept": 4.0, "lost_in_the_exchange": 1.0}, "kept_back_bonds": {"to": "O", "length_Å": [1.935, 1.973], "ICOHP_eV": [-4.47, -3.9], "ICOBI": [0.684, 0.57]}}], "broken_back_bonds_in_the_cell": 0}, "levels_eV": {"about": "The edges are the highest filled and lowest empty levels on the mesh, from the vacuum over the top face. The whole slab's are often states of its untreated back. They are a thin slab's, which may be surface states, and aren't the bulk's ionisation energy or electron affinity.", "edges": {"r²SCAN+rVV10": {"before": {"whole_slab": [-7.74, -5.0]}, "after": {"whole_slab": [-9.56, -6.83]}}, "HSE06": {"before": {"whole_slab": [-8.47, -4.59]}, "after": {"whole_slab": [-10.44, -6.57]}}}, "rise_of_the_vacuum_level_over_the_held_atoms'_potential": {"r²SCAN+rVV10": 1.9, "RPBE": 1.82, "rev-vdW-DF2": 1.77, "HSE06": 2.05}}, "other_structures": {"others_that_r²SCAN+rVV10_relaxed_to_within_0.01_to_0.2_eV_a_cell": 1, "some_with_other_sites_or_bonds (which needn't be the next lowest)": [{"r²SCAN+rVV10_energy_above_this_one_eV_a_cell": 0.14, "added_atoms": "6 F bonded to 1 Ti; 5 F bonded to 2 Ti; 1 F bonded to 3 Ti, with at least one of those over 0.6 Å above it. Broken bonds of the surface's own: 0."}]}, "structure": {"about": "Relaxed in r²SCAN+rVV10, in Cartesian Å, and without its 102 deepest atoms.", "cell": [[11.325, 0.0, 0.0], [0.0, 10.247, 0.0], [0.0, 0.0, 32.0]], "added": ["F 5.66 0.58 15.91", "F 11.32 5.70 15.91", "F 9.44 0.58 15.91", "F 3.77 5.70 15.91", "F 7.55 5.70 15.91", "F 1.89 0.58 15.91", "F 7.55 8.03 14.82", "F 1.89 2.90 14.82", "F 3.77 8.03 14.82", "F 11.32 8.03 14.82", "F 5.66 2.90 14.82", "F 9.44 2.90 14.82"], "others": ["Ti 5.66 1.00 14.21", "Ti 9.44 1.00 14.21", "Ti 7.55 6.12 14.21", "Ti 11.32 6.12 14.21", "Ti 1.89 1.00 14.21", "Ti 3.77 6.12 14.21", "O 1.89 5.84 13.93", "O 7.55 0.71 13.93", "O 11.32 0.71 13.93", "O 9.44 5.84 13.93", "O 3.77 0.71 13.93", "O 5.66 5.84 13.93", "O 11.32 4.33 13.41", "O 3.77 4.33 13.41", "O 5.66 9.45 13.41", "O 9.44 9.45 13.41", "O 1.89 9.45 13.41", "O 7.55 4.33 13.41", "Ti 5.66 3.98 13.19", "Ti 3.77 9.11 13.19", "Ti 9.44 3.98 13.19", "Ti 1.89 3.98 13.19", "Ti 11.32 9.11 13.19", "Ti 7.55 9.11 13.18", "O 1.89 2.17 12.51", "O 5.66 2.17 12.51", "O 3.77 7.29 12.51", "O 9.44 2.17 12.51", "O 7.55 7.29 12.51", "O 11.32 7.29 12.51", "O 1.89 4.33 11.35", "O 3.77 9.46 11.35", "O 5.66 4.33 11.35", "O 9.44 4.33 11.35", "O 7.55 9.46 11.35", "O 11.32 9.46 11.35"]}, "second_search": {"method": "A random sample of series was searched again, twice as hard and from another seed, with the same DFT. The rest of this record is the first search's.", "lowest_structure_in_r²SCAN+rVV10": "The added atoms lie on the surface, and break none of its back bonds.", "mean_energy_of O(surface) + 2 HF(g) → 2 F(surface) + H₂O(g), eV": {"r²SCAN+rVV10": -1.53, "RPBE": -1.05, "rev-vdW-DF2": -1.3}, "rise_of_the_vacuum_level_eV": {"r²SCAN+rVV10": 1.9, "RPBE": 1.83, "rev-vdW-DF2": 1.78}}, "run_times": ["r²SCAN+rVV10 relaxation of the starting surface in our DFT code, with other functionals' single points (144 atoms): 764 s on 16 vCPUs (AMD EPYC).", "r²SCAN+rVV10 relaxations of a gas in our DFT code, with other functionals' single points, 5 runs (2 to 5 atoms): 143 to 1,851 s each on 8 vCPUs (AMD EPYC).", "relaxations with the treatment undone, on the learned potential PET-MAD-S (1.6): 328 s on 16 vCPUs (AMD EPYC).", "HSE06 single points in our DFT code, from r²SCAN+rVV10's states (144 atoms): 64 s on one H100.", "basin hopping on the learned potentials PET-MAD-XS and PET-MAD-S (1.6), 4 runs (150 atoms): 3,655 to 12,930 s each on 16 vCPUs (AMD EPYC, Intel Xeon).", "r²SCAN+rVV10 relaxations of a coverage's candidates in our DFT code, with other functionals' single points, 2 runs (150 atoms): 2,165 to 2,928 s each on 16 vCPUs (AMD EPYC).", "relaxations with a learned potential, and not DFT (150 atoms): 3 s on one shared H100.", "r²SCAN+rVV10 relaxations of the surfaces that products leave behind, in our DFT code, with other functionals' single points (145 atoms): 793 s on 16 vCPUs (AMD EPYC).", "HSE06 single points in our DFT code, from r²SCAN+rVV10's states (145 atoms): 122 s on one H200.", "basin hopping on the learned potentials PET-MAD-XS and PET-MAD-S (1.6) (150 atoms): 6,870 s on 32 vCPUs (AMD EPYC)."]}